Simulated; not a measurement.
{"film": "amorphous In–Ga–Zn oxide (In:Ga:Zn = 10:1:1)", "defect": "one H in an oxygen vacancy", "method": "Plane-wave PAW DFT in VASP 6.6.1, with the potentials In_d, Ga_d_GW, Zn, O and H, at 450 eV, in a periodic amorphous cell of about 72 metal atoms, made self-consistent at the one k-point (¼, ¼, ¼). Each run begins with a rough one in PBEsol, which in a charged cell gives a BRMIX warning, as it starts from neutral atoms. Every run is a single point at a structure that r²SCAN relaxed in our DFT code, in a cell that a learned potential had quenched. A defect's structure is a minimum from a search about one site. It needn't be the lowest there, nor its charge the stable one. The cell has one defect for about 100 O, and a uniform background cancels any charge. Its O are matched to the perfect film's by the least movement, which also names any vacant site, and a distance from the defect is from the nearest of that site and its H. r²SCAN and LAK are meta-GGAs, and HSE06 is a screened hybrid. A quadrupole coupling, as NMR sees it, is C_Q = eQV_zz/h, where V_zz is the largest principal value in size of the electric field gradient at the nucleus, with the atoms at rest and no spin. η is that tensor's asymmetry, from 0 to 1, and near 1 the sign of C_Q means little. Q is 2.85783 for ²H, −25.58 for ¹⁷O, 772 for ¹¹⁵In, 107 for ⁷¹Ga and 122 for ⁶⁷Zn, in mb (Pyykkö, Mol. Phys. 116, 1328, 2018), the last good to 8%. The cores are frozen, so their polarisation is left out. The atoms described are any H, any hydroxyl's O, the nearest metal to any H on metal and, where electrons are trapped, the nearby metal or pair of metals whose spheres gain most s electrons in r²SCAN. Beside an H, those must also match the metals that hold the electrons in our DFT code. If that leaves no O or no metal, the most changed one is added, which is that within 4 Å whose 1s level the defect moves most, up or down. In, Ga and Zn count as bonded to O within 2.65, 2.35 and 2.5 Å, and to H within 2.45, 2.2 and 2.25, and H to O within 1.3.", "film's_making": "The film is modelled by 7 cubic, periodic and stoichiometric cells of 177 atoms, with no surface and no hydrogen of their own. A learned potential cooled each from a melt, at 30 K/ps from 1,900 to 700 K, at no pressure. Most compositions were cooled more slowly, but those like this one then tend to crystallise. 1 more of this film's cells was dropped for beginning to crystallise. r²SCAN relaxed the cells to zero pressure, though a cube keeps a shear stress of about 1 GPa, and aged them: it put a vacancy (neutral, and +2) or a proton at each O, or a hydride beside each metal atom, relaxed, undid that and relaxed again, and kept any form that was over 0.04 eV lower with no O–O or metal–metal bond. A wider search can still find lower ones. A sputtered or ALD film isn't made so, and its structure may differ.", "known_errors": "Against PySCF's r²SCAN with all electrons in 11 small molecules, the gradients at In, Ga and Zn were on average 10 to 12% too small with the usual potentials, and 2 to 4% with semicore ones, which free the next s and p shells. With either they were about 4% too small at O, and 3% too large at H. In four cells of amorphous InGaZnO₄, semicore potentials raised In's by 10%, Ga's by 9% and Zn's by 4%. No value here is corrected for that. In five defects' cells with the usual potentials, a cutoff of 600 eV or four k-points moved an element's in r²SCAN by under 1% on average. No larger cell was tried, and no second code has repeated a film.", "lab_check": "Against seven measured couplings of Zn, Ga and O in crystalline oxides and hydroxides, r²SCAN's median miss was 20%, which misses our bar of 15%, LAK's 20% and HSE06's 18%. r²SCAN's were 20 to 26% too small at three Ga, 43% at the one Zn, and up to 17% too large at three O. With semicore potentials, which we tried afterwards, its median miss was 18%. We found none at In or H, or in a film.", "series": "Quadrupole couplings: single H atoms in oxygen vacancies in amorphous In–Ga–Zn oxide (In:Ga:Zn = 10:1:1)", "cell": {"name": "cell 6, site 122", "atoms_with_no_defect": "In60 Ga6 Zn6 O105", "side_Å": 13.31, "film's_density_g/cm³": 6.57}, "charge": "+1", "hydrogen_is": "H on metal", "metals_about_the_vacant_site_in_the_perfect_film": "Ga2Zn", "atoms_within_4_Å_of_the_defect_or_described_below,_by_their_numbers_in_this_cell,_xyz_in_Å": "the vacant site: 0.22 0.05 0.36; H 176: 0.00 0.00 0.00; Ga 62: 0.94 -0.95 -0.93; Zn 69: -1.38 -0.41 1.21; O 78: 0.37 -1.13 2.42; O 106: -2.26 1.26 0.85; O 128: 0.67 -2.66 -0.25; O 137: 0.30 -0.76 -2.64; Ga 61: 1.60 0.26 2.76; Ga 65: -0.80 0.78 -2.61; O 147: 2.68 -0.29 -1.08; O 92: 0.67 1.80 2.74; O 156: -2.30 -0.31 -1.98; O 83: 0.70 1.88 -2.32; O 151: 3.10 0.32 1.79; O 73: -2.57 -1.99 0.63; O 121: 1.31 3.15 -0.04; In 31: 2.60 1.93 -1.34; In 3: -0.62 3.42 -0.84; O 122: -1.89 2.34 -1.98; In 57: 1.22 -3.21 1.81; In 5: -3.39 1.28 -0.95; O 100: -2.52 -0.58 2.99", "about_this_form": ["A wider search in r²SCAN has since found a lower form at this site and charge."], "nuclei": [{"nucleus": "²H of atom 176", "is": "an H on metal", "neighbours_(and_how_many_O_each_metal_has)": "Ga at 1.63 Å (3 O), Zn at 1.88 Å (4 O); nearest O at 2.70 and 2.73 Å", "C_Q_MHz": {"r²SCAN": 0.067, "LAK": 0.069, "HSE06": 0.068}, "η": {"r²SCAN": 0.18, "LAK": 0.18, "HSE06": 0.19}}, {"nucleus": "¹⁷O of atom 78", "is": "the most changed O within 4 Å", "neighbours_(and_how_many_O_each_metal_has)": "Ga at 1.88 Å (4 O), In at 2.17 Å (5 O), Zn at 2.25 Å (4 O), In at 2.33 Å (6 O)", "from_the_defect_Å": 2.38, "in_the_perfect_film": "Ga at 1.87 Å (4 O), In at 2.14 Å (5 O), In at 2.23 Å (6 O), In at 2.56 Å (7 O)", "moved_from_there_Å": 0.65, "in_the_perfect_film_in_r²SCAN": {"C_Q_MHz": 3.38, "η": 0.26}, "C_Q_MHz": {"r²SCAN": 2.09, "LAK": 1.98, "HSE06": 2.21}, "η": {"r²SCAN": 0.74, "LAK": 0.78, "HSE06": 0.68}}, {"nucleus": "⁷¹Ga of atom 62", "is": "the nearest metal to an H on metal", "neighbours": "O at 1.83, 1.85 and 1.87 Å; H at 1.63 Å; nearest metal Ga at 2.98 Å", "from_the_defect_Å": 1.63, "in_the_perfect_film": "O at 1.82, 1.85, 1.86 and 1.88 Å; nearest metal Ga at 3.06 Å", "moved_from_there_Å": 0.12, "in_the_perfect_film_in_r²SCAN": {"C_Q_MHz": 12.2, "η": 0.68}, "C_Q_MHz": {"r²SCAN": -6.7, "LAK": -6.7, "HSE06": -7.1}, "η": {"r²SCAN": 0.11, "LAK": 0.12, "HSE06": 0.07}}], "other_atoms_within_4_Å": {"columns": "the atom (and its neighbours), its distance from the defect in Å, C_Q in MHz in the perfect film in r²SCAN, the same here in r²SCAN, LAK and HSE06, and η here in r²SCAN", "rows": ["Zn 69 (4 O and 1 H, was 4 O) 1.87 25.0 -15.6 -15.7 -16.2 0.68", "O 106 (In2Zn) 2.73 -2.86 3.01 2.73 3.24 0.39", "O 128 (In3Ga) 2.75 -2.76 -2.64 -2.48 -2.74 0.45", "O 137 (InGa2) 2.76 6.52 6.40 6.01 6.63 0.09", "Ga 61 (4 O) 2.77 15.4 17.6 17.6 18.3 0.91", "Ga 65 (5 O) 2.84 23.5 23.5 23.7 24.2 0.20", "O 147 (In2Ga) 2.87 4.54 4.78 4.48 5.00 0.30", "O 92 (In2Ga) 2.99 5.26 4.17 3.82 4.41 0.62", "O 156 (In3Ga) 3.05 3.47 3.57 3.39 3.68 0.47", "O 83 (In2GaZn) 3.07 4.05 4.19 3.94 4.32 0.78", "O 151 (In2Ga, was In3Ga) 3.22 -2.87 4.46 4.15 4.69 0.40", "O 73 (In3Zn) 3.31 -1.19 1.55 1.49 1.58 0.88", "O 121 (In4) 3.31 1.90 1.94 1.77 2.07 0.64", "In 31 (6 O) 3.48 -269 -277 -276 -292 0.60", "In 3 (5 O) 3.58 -330 -320 -316 -338 0.15", "O 122 (In3Ga) 3.60 -2.71 -2.55 -2.36 -2.74 0.76", "In 57 (6 O) 3.70 167 167 163 177 0.49", "In 5 (6 O) 3.75 -90 -99 -98 -103 0.96", "O 100 (In3Zn) 3.85 -2.57 2.73 2.60 2.87 0.67"]}, "run_times": ["r²SCAN ground state, with core levels and field gradients, in VASP, 2 runs (177 atoms): 704 to 793 s each on 16 vCPUs (AMD EPYC).", "LAK ground state, with core levels and field gradients, in VASP (177 atoms): 1,151 s on 16 vCPUs (AMD EPYC).", "HSE06 ground state, with core levels and field gradients, in VASP (177 atoms): 3,738 s on 16 vCPUs (AMD EPYC)."]}